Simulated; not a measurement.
{"property": "binding of a point defect to a dislocation", "host": "AlN", "host_structure": "wurtzite", "dislocation": "threading screw (c-type) dislocation", "burgers_vector": "[0001], 4.98 Å long", "line": "[0001]", "form": "a bonding from a further search", "defect": "Ga in place of Al", "series": ["Substitutes for Al, and its vacancy, at the threading screw (c-type) dislocation in AlN, by defect", "Ga in place of Al at the dislocations of AlN, by dislocation"], "definition": "The defect's energy in the perfect crystal less that at its best place found at the core, each over the same cell without it, so that a positive value means attraction. The defect is defined by the atoms added and removed, and may take any shape. The main value has the Fermi level at the middle of each method's own gap, and on each side the charge that HSE06 makes stable there, among those found. The cores' own bands keep their filling.", "cell": "A periodic cell of 672 atoms, 10.0 Å long along the line, has two straight dislocations of opposite sign. Each lies 19 Å from the nearest other, and the cell was strained to cancel its mean stress, except along the line. One dislocation takes the defect.", "method": "Plane-wave PAW DFT in our DFT code, at 0 K, with no vibrations or spin–orbit coupling. Every run has a cutoff of 330 eV (the middle of its fade, and below the program's default for many elements) and Gaussian smearing of 0.01 eV. r²SCAN relaxed the structures, at its own lattice. The values in HSE06 and a dielectric-dependent r²SCAN hybrid (23.6% exact exchange, which is 1/ε∞ in r²SCAN) are single points on those. Each supercell's energy follows our DFT code's search for lower electronic states, magnetic ones included. The reference is a perfect supercell of 672 atoms with the same length along the line. Forces are under 0.02 eV/Å, at the k-point (¼, ¼, ¼). Charged cells have Kumagai and Oba's correction, with r²SCAN's static permittivity (a mean of 8.2), and the two cells are aligned by the potential at the atoms farthest from the cores. A charge counts only where our own test finds its carriers bound to the defect, and not spread through the cell or along a core. A carrier that only a hybrid's own relaxation would trap is missed.", "search": "At the core the learned potential PET-MAD made 62 relaxations, from unlike sites and from random leaps. At each charge of the main search another learned potential relaxed 42 starts. DFT relaxed 30 structures: the lowest of those and some sites picked for their strain or bonding, and at other charges its own lowest and some with a bond opened. The perfect crystal was searched likewise, with 8 in DFT.", "known_errors": "This kind of calculation missed its small check against measurements. In Si, r²SCAN binds neutral O 44% and neutral B 90% more strongly than measured, and neutral Au 53% more weakly, though measurements average over sites. A weaker check of sites, mostly against images of nitride alloys, passed with 9 of 10: in eight cases in GaN, AlN and diamond (four from one experiment) r²SCAN puts the solute on the observed side of the core, as its size alone would, and in GaN it picks the dislocation that gathers more Al, but not the one that gathers more Mg. Binding energies in other hosts, and the charge levels, are unchecked. In 15 repeats, a cell with 1.8 times the atoms changed r²SCAN's binding by 0.025 eV (3%) on average, and by up to 0.08 eV (20%) for a charged dopant in GaAs. In 5, a longer line changed it by 0.016 eV (1%) on average. In 29 random cases, two searches from different seeds, one twice as wide and neither with exchanges of atoms, gave main values within 0.05 eV in 25. For a vacancy and an interstitial in SiC they differed by 0.6 and 0.7 eV (19 and 66%). In 6 cases the energy at some charge differed by over 0.1 eV, so the other charges and the levels are less sure. On 67 bindings in 14 semiconductors, r²SCAN in VASP differed by 0.024 eV (2%) on average, and at most by 0.18 eV (43%), for Cu in InP. That leaves out five in which VASP ended in another spin state, and those in which it gave no value. In 58 tests of r²SCAN, PBEsol and RPBE on small cells, these settings gave forces within 0.5% of those at 600 eV with the default cores.", "charge": {"at_the_core": 0, "in_the_perfect_crystal": 0}, "binding_energy_eV": {"r²SCAN": 0.29, "HSE06": 0.27, "dielectric-dependent r²SCAN hybrid": 0.26}, "agreement": "All find attraction. They span 0.03 eV, or 11% of their mean size.", "by_charge": {"+3": {"r²SCAN at the core": "4 N at 1.93–2.13 Å, 1.0 μB, but not stable while the clean core is neutral, so the core itself may hold these carriers", "r²SCAN in the perfect crystal": "not calculated"}, "+2": {"r²SCAN at the core": "3 N at 1.89–1.92 Å, 0.0 μB, but not stable while the clean core is neutral, so the core itself may hold these carriers", "r²SCAN in the perfect crystal": "leaves holes in a band"}, "+1": {"r²SCAN at the core": "3 N at 1.89–1.92 Å, 1.0 μB, but not stable while the clean core is neutral, so the core itself may hold these carriers", "r²SCAN in the perfect crystal": "not calculated"}, "0": {"r²SCAN at the core": "3 N at 1.96–2.01 Å, 0.0 μB", "r²SCAN in the perfect crystal": "4 N at 1.94–1.95 Å, 0.0 μB", "binding_eV": {"r²SCAN": 0.29, "HSE06": 0.27}}, "−1": {"r²SCAN at the core": "3 N at 1.97–2.14 Å, 1.0 μB", "r²SCAN in the perfect crystal": "4 N at 1.98–2.06 Å, 1.0 μB, and metastable, as freeing carriers to a band gains 0.75 eV"}, "−2": {"r²SCAN at the core": "3 N + 1 Al at 1.97–2.40 Å, 0.0 μB", "r²SCAN in the perfect crystal": "4 N + 2 Al at 2.09–2.58 Å, 0.0 μB, and metastable, as freeing carriers to a band gains 1.40 eV"}}, "charge_levels": {"about": "Transitions between the charges that count, in eV above the perfect crystal's valence edge, so with no shallow, hydrogen-like ones. HSE06 has only the charges that r²SCAN makes stable, or nearly so, in or near its gap, at the core or in the crystal. The core's are given only within the window in which the clean core stays neutral, as judged by the clean array's bands and by opening or forming a bond to trap two carriers, with like trials of one. Here it's narrowed by a deeper trap, which separate runs found by relaxing a guest's charged form without the guest.", "r²SCAN": {"crystal's_gap": 4.91, "in_the_perfect_crystal": "none found", "window": [1.14, 3.24], "at_the_core": {"0/−2": 3.1}, "binding_eV_with_the_Fermi_level_at_the_window's_ends": [0.29, 0.56]}, "HSE06": {"crystal's_gap": 5.59, "in_the_perfect_crystal": "none found", "window": [1.78, 3.77], "at_the_core": {"0/−2": 3.7}, "binding_eV_with_the_Fermi_level_at_the_window's_ends": [0.27, 0.4]}}, "by_place": {"about": "r²SCAN's binding at each unlike place that it relaxed, with the charge 0 there and in the perfect crystal.", "columns": ["x from the core's middle (Å)", "y", "the clean site's volume (% over the crystal's)", "nearest atoms", "binding (eV)"], "rows": [[1.3, -1.8, 18.8, "3 N at 1.96–2.01 Å", 0.29], [0.5, -0.7, 11.7, "3 N at 1.81–1.84 Å", 0.21], [3.0, -1.0, 3.5, "4 N at 1.97–2.02 Å", 0.2], [-3.0, -0.9, 4.7, "4 N at 1.93–2.15 Å", 0.19], [9.3, 9.9, 0.1, "4 N at 1.94–1.95 Å", 0.01, "between the dislocations"], [-0.1, -1.4, 3.8, "4 N at 1.91–1.96 Å", -0.12], [-1.9, 2.1, -10.1, "4 N at 1.88–1.94 Å", -0.21], [0.1, -0.9, 11.7, "3 N + 1 Al at 1.93–2.31 Å", -0.42]]}, "structures_in_r²SCAN": {"about": "Of the main states. Atoms are given in Å from the guest, with z along the line, and at the core y normal to {1-100}. The crystal's nearest neighbours are 1.89 Å apart. A Löwdin charge depends on its basis, and suits only a comparison of the two places.", "clean_core": {"period_ang": 9.96, "in_9.96_ang_of_line": {"rings_of_3_4_5_or_7_atoms": {"4": 4}, "atoms_without_their_four_usual_neighbours": {"Al bonded to 3 N": 4, "N bonded to 3 Al": 4}}, "shortest_and_longest_bonds_ang": {"Al–N": [1.75, 2.12]}, "least_and_greatest_bond_angle_deg": [82, 162]}, "at_the_core": {"ang_from_the_core's_middle": 2.2, "clean_site's_Voronoi_volume_percent_over_the_crystal's": 18.8, "clean_site's_neighbours": {"N": 3}, "electron's_potential_energy_at_the_clean_site_over_the_far_atoms'_eV": -1.42, "nearest_atoms": "3 N at 1.96–2.01 Å", "ang_off_its_site": 0.01, "host_atoms_that_moved_over_0.3_bonds": 0, "Lowdin_charge_e": 0.87, "moment_added_to_the_cell_muB": 0.0, "atoms": ["Ga 0.00 0.00 0.00", "N 1.71 0.94 -0.15", "N 0.21 -1.80 -0.81", "N 0.25 0.03 1.99", "N -1.53 0.79 -1.85", "Al 1.68 0.83 -2.07", "N -2.79 -0.09 0.65", "Al 0.22 -1.85 2.25", "Al -1.40 -2.73 -0.56", "Al -2.98 -0.08 -1.21", "Al 1.74 -2.73 -0.09", "N 0.40 -0.19 -3.21", "Al -0.89 1.06 2.93", "Al 3.27 -0.03 0.34", "N -1.29 -2.73 1.34", "Al 0.23 -1.92 -2.71"]}, "in_the_perfect_crystal": {"nearest_atoms": "4 N at 1.94–1.95 Å", "ang_off_its_site": 0.01, "host_atoms_that_moved_over_0.3_bonds": 0, "Lowdin_charge_e": 0.85, "moment_added_to_the_cell_muB": 0.0, "relaxation_volume_from_the_cell's_pressure_ang3": 1.9, "atoms": ["Ga 0.00 0.00 0.00", "N 1.59 -0.92 -0.61", "N -1.59 -0.92 -0.61", "N 0.00 1.84 -0.61", "N 0.00 0.00 1.95", "Al -1.56 -0.90 2.49", "Al 1.56 -0.90 2.49", "Al 0.00 1.80 2.49", "N 0.00 0.00 -3.08", "Al 1.56 -0.90 -2.51", "Al 0.00 1.80 -2.51", "Al -1.56 -0.90 -2.51", "Al -1.56 2.70 -0.01", "Al 3.12 0.00 -0.01", "Al 1.56 2.70 -0.01", "Al -1.56 -2.70 -0.01", "Al -3.12 0.00 -0.01", "Al 1.56 -2.70 -0.01"]}}, "run_times": ["r²SCAN relaxation of the host alone in the dipole's cell, with a search for lower electronic states, in our DFT code (672 atoms): 553 s on 16 vCPUs (AMD EPYC).", "a search of a defect's sites and shapes, with the learned potential PET-MAD, 2 runs (672 atoms): 196 to 300 s each on 16 vCPUs (AMD EPYC).", "r²SCAN relaxation of the defect in the dipole's cell, with a search for lower electronic states, in our DFT code, 23 runs (672 atoms): 566 to 10,466 s each on 16 vCPUs (AMD EPYC, Intel Xeon).", "relaxations with a learned potential, and not DFT, 10 runs (672 atoms): 6 to 17 s each on one shared H100.", "r²SCAN relaxation of the defect in the dipole's cell, with a search for lower electronic states, in our DFT code, 7 runs (672 atoms): 28 to 82 s each on one H100.", "r²SCAN relaxation of the host after the guest has left, in the dipole's cell, with a search for lower electronic states, in our DFT code, 5 runs (672 atoms): 529 to 1,340 s each on 16 vCPUs (AMD EPYC, Intel Xeon).", "r²SCAN relaxation of the host after the guest has left, in the dipole's cell, with a search for lower electronic states, in our DFT code, 3 runs (672 atoms): 24 to 45 s each on one H100.", "HSE06 single point of the defect in the dipole's cell, with a search for lower electronic states, in our DFT code, 6 runs (672 atoms): 38 to 50 s each on one H100.", "HSE06 single point of the host alone in the dipole's cell, with a search for lower electronic states, in our DFT code (672 atoms): 37 s on one H200.", "r²SCAN relaxation of carriers that the clean core traps, in the dipole's cell, with a search for lower electronic states, in our DFT code, 11 runs (672 atoms): 645 to 8,561 s each on 16 vCPUs (AMD EPYC, Intel Xeon).", "HSE06 single point of carriers that the clean core traps, in the dipole's cell, with a search for lower electronic states, in our DFT code, 4 runs (672 atoms): 1,423 to 1,816 s each on 32 vCPUs (AMD EPYC 9755, Intel Xeon).", "dielectric-dependent r²SCAN hybrid single point of the defect in the dipole's cell, with a search for lower electronic states, in our DFT code (672 atoms): 60 s on one H100.", "dielectric-dependent r²SCAN hybrid single point of the host alone in the dipole's cell, with a search for lower electronic states, in our DFT code (672 atoms): 53 s on one H200.", "r²SCAN relaxation of the host alone in the perfect supercell, with a search for lower electronic states, in our DFT code (672 atoms): 371 s on 16 vCPUs (AMD EPYC).", "r²SCAN relaxation of the defect in the perfect supercell, with a search for lower electronic states, in our DFT code, 8 runs (672 atoms): 405 to 2,082 s each on 16 vCPUs (AMD EPYC).", "HSE06 single point of the defect in the perfect supercell, with a search for lower electronic states, in our DFT code (672 atoms): 41 s on one H100.", "HSE06 single point of the host alone in the perfect supercell, with a search for lower electronic states, in our DFT code (672 atoms): 45 s on one H200.", "dielectric-dependent r²SCAN hybrid single point of the defect in the perfect supercell, with a search for lower electronic states, in our DFT code (672 atoms): 52 s on one H200.", "dielectric-dependent r²SCAN hybrid single point of the host alone in the perfect supercell, with a search for lower electronic states, in our DFT code (672 atoms): 54 s on one H200."]}